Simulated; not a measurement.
{"formula": "ScRh4Zn8", "space_group": "I4/mmm", "property": "relaxed structure and formation energy", "method": {"name": "r²SCAN", "program": "dft", "known_error": "On alloys and other crystals with few anions or none in our tests, it missed measured formation enthalpies by 0.05 eV per atom and volumes by 1.5% on average. Its competing phases and elements may have used any of our builds. Put on one zero, their energies agreed within 0.13 meV per atom in nine of ten, but about one magnetic run in fifty ended in another state."}, "notes": ["A learned potential took the relaxation's first steps, and DFT finished it. No distortion of lower symmetry was looked for, except any that an order of spins or orbitals brings, so the crystal may be unstable against one.", "The hull is built from a list of measured and predicted phases of these elements, in the same method. Most of those were relaxed by a learned potential and then loosely by DFT, which in a few left the potential's cell as it was.", "In our tests the cohesive energies of 22 transition metals missed by 0.4 eV per atom on average, and a compound carries its elements' errors in proportion.", "The states at the Fermi level are averaged over about 0.1 eV.", "A label such as Zn1 counts that element's sites, in the structure's order.", "The formation energy is relative to hcp Sc (ferromagnetic in r²SCAN, unlike the real metal; the moments lower that metal by about 40 meV per Sc atom), fcc Rh and hcp Zn.", "Our list of phases has no other structure of this formula, so none was compared."], "values": {"formation_energy_eV_per_atom": -0.426, "energy_above_hull_meV_per_atom": 89, "cohesive_energy_eV_per_atom": 3.32, "band_gap_eV": 0.0, "states_at_fermi_level_per_eV_per_atom": 0.34, "unenhanced_sommerfeld_coefficient_mJ_per_K2_per_mol_of_atoms": 0.8, "density_g_per_cm3": 8.31, "volume_Å3_per_atom": 15.05, "magnetic_order": "none", "dimensions_of_bonding": 3, "is_polar": false, "nearest_neighbours_Å": {"Rh–Zn": 2.53, "Sc–Zn": 2.76}, "neighbours": {"Sc": "12 Zn (4 at 2.76 and 8 at 3.37 Å) and 8 Rh at 3.27 Å", "Rh": "8 Zn (4 at 2.53 and 4 at 2.60 Å), 2 Rh at 2.80 Å and 2 Sc at 3.27 Å [distorted icosahedron]", "Zn1": "4 Rh at 2.60 Å, 5 Zn (2 at 2.71, 1 at 2.84 and 2 at 2.93 Å) and 1 Sc at 2.76 Å", "Zn2": "4 Rh at 2.53 Å, 6 Zn (2 at 2.65, 2 at 2.71 and 2 at 2.93 Å) and 2 Sc at 3.37 Å"}, "lowest_mixture_of_other_formulas": [{"formula": "Rh2Zn5", "space_group": "Pbam", "share_of_atoms": 0.709, "formation_energy_eV_per_atom": -0.411, "structure_is_by_analogy": true}, {"formula": "Sc2Rh3Zn", "space_group": "P-3m1", "share_of_atoms": 0.17, "formation_energy_eV_per_atom": -0.936, "structure_is_from": "Alexandria"}, {"formula": "ScRhZn4", "space_group": "F-43m", "share_of_atoms": 0.121, "formation_energy_eV_per_atom": -0.537, "structure_is_from": "Alexandria"}], "energy_above_that_mixture_meV_per_atom": 89}, "structure": {"cell": {"a": 8.367, "c": 5.591}, "sites": [["Sc", "2a", 0, 0, 0], ["Rh", "8f", 0.25, 0.25, 0.25], ["Zn", "8i", 0.3304, 0, 0], ["Zn", "8j", 0.2761, 0.5, 0]], "relaxed_in": "r²SCAN", "before_relaxation": {"source": "a guess, made by putting other elements into a known structure and scaling its cell", "space_group": "I4/mmm", "cell": {"a": 8.496, "c": 5.518}, "sites": [["Sc", "2a", 0, 0, 0], ["Rh", "8f", 0.25, 0.25, 0.25], ["Zn", "8i", 0.3451, 0, 0], ["Zn", "8j", 0.2724, 0.5, 0]]}}, "notes_on_the_results": {"notes": ["No lower state came from starting with parallel spins."]}, "run_times": {"relaxation_and_ground_state": ["The learned potential PET-MAD, first guess at the structure, which DFT may not use (13 atoms): 13 s on 4 vCPUs (Intel Xeon).", "r²SCAN single point, 5 runs (13 atoms): from 8 s (180 k-points, light settings) to 19 s (180 k-points, spin-polarised, light settings) on 4 vCPUs, summing to 76 s.", "r²SCAN relaxation (13 atoms, 256 k-points, 5 steps): 11 s on 16 vCPUs (AMD EPYC).", "r²SCAN single point with band energies (13 atoms, 256 k-points, bands at 139 k-points): 15 s on 16 vCPUs (AMD EPYC).", "Together these used 13 vCPU-minutes."]}}